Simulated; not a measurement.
{"film": "amorphous SiO₂ of low density", "guest": "Ni", "charge": "+1", "method": "Plane-wave PAW DFT in our DFT code, at Γ, in fixed periodic cells with one added atom of the guest. Many starts were proposed by a learned potential, and r²SCAN found every structure here, with a cutoff of 330 eV, coarse grids and a held total spin. Energies are single points at those structures, with a free spin and the program's search for lower electronic states, in r²SCAN, r²SCAN+rVV10 and PBEsol at 570 eV, and in HSE06 and DD-PBE0 at 510 eV. (The cutoffs are smooth, and the program's warnings quote their upper ends, 10% higher.) Another method may prefer another site, spin or path than r²SCAN's. DD-PBE0 is PBE0 with 1/ε∞ of exact exchange, here 0.51. A full shell with a wide gap was tested for a magnetic state only in r²SCAN. There is no spin–orbit coupling, and no thermal or zero-point term. A cell's highest filled and lowest empty Kohn–Sham levels are given where they lie at the guest, shifted for its images, which can put them outside the gap.", "cells": "The film is modelled by 5 periodic cells, with no surface, which were chosen from 12 for a low energy and a wide gap. Each was built from chosen groups, with no dangling bond, by Wooten, Winer and Weaire's bond switching on our own rough springs, at a chosen 1.8 g/cm³, so its chemistry is assumed, and a deposited film has more defects. The learned potential PET-MAD-S 1.6 then relaxed each, with or without a brief anneal, and kept whichever of 60 or more local disturbances lowered it, and r²SCAN+rVV10 relaxed it to zero stress. This record uses 2 of them.", "check_against_measurements": "This film and charge haven't been checked. In the method's main check, which it missed, singly charged ions' barriers in SiO₂ and As₂Se₃ were about a quarter too low. Six looser comparisons were from 56% too low to 31% too high, and four disputed or doubtful measurements were missed by factors of 2 to 9.", "known_errors": "Cells' barriers scatter by a median 21% of their mean. A missed chain leaves a barrier too high, and a missed site too low. Searched twice as hard from another seed, 11 barriers under 2.8 eV moved by a mean of 7% (37% at worst). Higher ones are usually too high: 11 moved by a mean of 12% (39% at worst), mostly downwards. The RPA, at r²SCAN's structures, differed from 113 full shells' barriers by a mean of 4%, and VASP's r²SCAN from 14 barriers by 1%. In cells four times as large, 9 barriers at charge +1 moved by a mean of 1.4%, and 3 other saddles weren't found again. Real films have rarer and deeper traps, and other defects, than a few small cells do.", "film_alone": {"atoms_in_a_cell": {"Si": 36, "O": 72}, "density_g_per_cm3": 1.97, "r²SCAN_permittivity_at_Γ_as_a_median_of_three_cells": {"static": 3.31, "optical": 1.98}, "gap_at_Γ_eV": {"r²SCAN": 6.48, "r²SCAN+rVV10": 6.36, "PBEsol": 5.73, "HSE06": 7.53, "DD-PBE0": 10.99}}, "definitions": "A cell's barrier is the highest top on the lowest chain of hops found that takes the guest from its lowest site to a site at least 10 Å away, and counts from the lowest site. The search, in r²SCAN, pulled the guest from the low sites in many directions, ran elastic bands between some of them, converged the saddles that mattered, and relaxed to both sides of each. The other methods were run only at the first site and r²SCAN's one or two highest tops, so they can miss their own highest. It's that atom's own barrier, with no field and no other defect. The charge is the whole cell's, and the barrier has no correction for its images. The film's strain energy is that of its atoms as they stand, with the guest taken away, over the untouched film. Its lasting change compares the last site with the first, each emptied and relaxed. Two of the film's atoms count as bonded up to 0.33 Å over their covalent radii's sum, unless both are Si, Ge, B or P and they share two or more N, O or C neighbours. A bond is listed as broken or made only if their distance also changes by over 0.5 Å, and a metal's contacts with metals, Si or Ge aren't listed.", "this_charge's_mean_energy_over_the_stablest_at_mid-gap_eV": {"r²SCAN": 0.0, "HSE06": 0.0}, "mean_barrier_eV": {"r²SCAN": 0.89, "r²SCAN+rVV10": 0.9, "PBEsol": 0.87, "HSE06": 0.85, "DD-PBE0": 0.8}, "methods_spread_percent_of_r²SCAN's": 11, "methods_agree_on_the_cells'_order": true, "rates": {"about": "log₁₀ of the rate a second of such a move, from each method's mean barrier, with an assumed prefactor of 10¹³ a second, no field, and the film and the charge unchanged. An error of 0.2 eV is 1.5 powers of ten at 400 °C.", "100 °C": {"r²SCAN": 1.0, "r²SCAN+rVV10": 0.8, "PBEsol": 1.2, "HSE06": 1.5, "DD-PBE0": 2.2, "r²SCAN's_slowest_and_fastest_cells": [-0.1, 1.9]}, "400 °C": {"r²SCAN": 6.3, "r²SCAN+rVV10": 6.3, "PBEsol": 6.5, "HSE06": 6.6, "DD-PBE0": 7.0, "r²SCAN's_slowest_and_fastest_cells": [5.8, 6.8]}}, "by_cell": {"cell 1": {"search": "269 pulls and 15 bands met 80 sites and 15 converged saddles, in 5,700 force calls, of which the last 3,771 gained little or nothing.", "barrier_eV": {"r²SCAN": 0.82, "r²SCAN+rVV10": 0.83, "PBEsol": 0.83, "HSE06": 0.73, "DD-PBE0": 0.66}, "r²SCAN": {"lowest_site": {"film's_bonds_changed": "none", "neighbours_Å": "O 2.03, O 2.04, O 2.05, O 2.28", "guest's_Bader_charge_e": 0.76, "cell's_moment_μB": 1.0, "guest's_Hirshfeld_moment_μB": 0.94, "highest_filled_level": {"over_the_film's_valence_edge_eV": 2.45, "share_on_the_guest": 0.91}, "lowest_empty_level": {"over_the_film's_valence_edge_eV": 4.64, "share_on_the_guest": 0.82}, "film's_strain_energy_eV": 0.6, "atoms_within_3.6_Å_of_the_guest_xyz": "O 0.96 0.92 1.53; O 1.71 -1.05 -0.36; O -0.98 -1.18 -1.37; O -1.55 0.68 1.53; Si -1.41 -2.35 -0.27; Si -0.37 1.49 2.33; O -0.04 -2.83 0.49; Si 1.56 -2.55 0.34; O -2.46 -1.66 0.73; Si 3.08 -0.22 -0.80; Si 2.44 1.67 1.38; O 3.06 1.19 -0.02; Si -2.80 -0.39 1.68; Si -0.31 -1.69 -2.80; O 0.75 -0.60 -3.25; O 0.96 1.92 -2.71"}, "highest_top": {"distance_from_the_lowest_site_Å": 7.9, "film's_bonds_changed_since_then": "none", "neighbours_Å": "O 2.05, O 2.09, O 2.20, O 2.33", "guest's_Bader_charge_e": 0.76, "cell's_moment_μB": 1.0, "guest's_Hirshfeld_moment_μB": 0.95, "highest_filled_level": {"over_the_film's_valence_edge_eV": 2.63, "share_on_the_guest": 0.92}, "lowest_empty_level": {"over_the_film's_valence_edge_eV": 4.1, "share_on_the_guest": 0.87}, "film's_strain_energy_eV": 0.6, "atoms_within_3.6_Å_of_the_guest_xyz": "O 0.35 -0.53 -1.95; O 2.04 0.38 -0.22; O -0.97 -1.79 0.83; O -2.30 -0.03 -0.40; Si 1.99 -0.32 -1.73; O 1.34 0.66 2.23; Si -2.44 -1.07 0.89; Si 2.27 1.37 1.10; Si -0.35 -3.13 0.07; Si -0.59 -1.77 -2.57; O 1.76 2.83 0.65; O -0.69 -2.98 -1.50; O 1.26 -3.18 0.16; O -2.63 -0.33 2.29; Si 0.34 0.47 3.52; O -0.92 1.40 3.15; Si -3.04 -0.25 -1.89"}, "hops": [{"top_eV": 0.65, "neighbours_at_the_top_Å": "O 1.94, O 2.04, O 2.12", "next_site_eV": 0.2, "neighbours_there_Å": "O 1.92, O 1.98, O 2.19", "guest_moves_Å": 3.5, "film's_largest_move_Å": 0.2, "lesser_sites_passed": 2}, {"top_eV": 0.32, "neighbours_at_the_top_Å": "O 1.91, O 1.92", "next_site_eV": 0.1, "neighbours_there_Å": "O 2.01, O 2.05, O 2.11", "guest_moves_Å": 1.3, "film's_largest_move_Å": 0.2}, {"top_eV": 0.71, "neighbours_at_the_top_Å": "O 1.96, O 2.00", "next_site_eV": 0.63, "neighbours_there_Å": "O 2.01, O 2.03, O 2.17", "guest_moves_Å": 2.7, "film's_largest_move_Å": 0.3, "lesser_sites_passed": 1}, {"top_eV": 0.82, "neighbours_at_the_top_Å": "O 2.05, O 2.09, O 2.20, O 2.33", "next_site_eV": 0.48, "neighbours_there_Å": "O 1.94, O 2.01, O 2.28, O 2.29", "guest_moves_Å": 2.3, "film's_largest_move_Å": 0.3, "lesser_sites_passed": 1}, {"top_eV": 0.62, "neighbours_at_the_top_Å": "O 2.02, O 2.07, O 2.17, O 2.32", "next_site_eV": 0.49, "neighbours_there_Å": "O 1.99, O 2.03, O 2.10", "guest_moves_Å": 1.3, "film's_largest_move_Å": 0.2}], "film's_bonds_changed_at_the_end": "none", "lasting_change_in_the_film_eV": 0.0}}, "cell 2": {"search": "261 pulls and 9 bands met 101 sites and 25 converged saddles, in 6,447 force calls, of which the last 3,781 gained little or nothing.", "barrier_eV": {"r²SCAN": 0.97, "r²SCAN+rVV10": 0.98, "PBEsol": 0.91, "HSE06": 0.97, "DD-PBE0": 0.94}, "r²SCAN": {"lowest_site": {"film's_bonds_changed": "none", "neighbours_Å": "O 2.02, O 2.11, O 2.17, O 2.31", "guest's_Bader_charge_e": 0.77, "cell's_moment_μB": 1.0, "guest's_Hirshfeld_moment_μB": 0.95, "highest_filled_level": {"over_the_film's_valence_edge_eV": 2.54, "share_on_the_guest": 0.94}, "lowest_empty_level": {"over_the_film's_valence_edge_eV": 4.5, "share_on_the_guest": 0.85}, "film's_strain_energy_eV": 0.59, "atoms_within_3.6_Å_of_the_guest_xyz": "O -1.55 -0.95 -0.88; O 0.98 1.69 0.78; O 1.43 -1.47 -0.69; O -1.51 1.20 1.28; Si -0.39 2.38 1.42; O 2.57 -0.52 1.53; Si -1.54 -0.96 -2.55; Si -2.58 -1.84 0.06; Si 2.84 -1.40 0.18; O -2.67 -1.12 1.47; O -0.08 -1.56 -2.89; Si 1.16 -2.27 -2.13; Si -2.49 0.26 2.23; Si 2.36 2.58 0.44; O -1.73 0.55 -3.09"}, "highest_top": {"distance_from_the_lowest_site_Å": 9.1, "film's_bonds_changed_since_then": "none", "neighbours_Å": "O 1.99, O 2.06, O 2.21, O 2.34, O 2.48", "guest's_Bader_charge_e": 0.74, "cell's_moment_μB": 1.0, "guest's_Hirshfeld_moment_μB": 0.92, "highest_filled_level": {"over_the_film's_valence_edge_eV": 2.52, "share_on_the_guest": 0.91}, "lowest_empty_level": {"over_the_film's_valence_edge_eV": 4.16, "share_on_the_guest": 0.85}, "film's_strain_energy_eV": 0.62, "atoms_within_3.6_Å_of_the_guest_xyz": "O 1.00 -0.79 1.53; O 0.15 2.04 -0.20; O -0.43 0.43 -2.13; O -1.51 -1.26 1.26; O 0.81 -1.77 -1.53; Si 0.56 1.71 -1.78; Si -0.55 -1.21 -2.25; Si -0.29 -1.55 2.30; O -1.84 -1.63 -1.34; Si 0.77 2.56 1.26; O 2.10 1.23 -1.80; O 2.11 1.66 1.43; Si 2.27 0.17 2.07; Si -2.36 -2.13 0.13; O -0.15 2.24 2.56"}, "hops": [{"top_eV": 0.91, "neighbours_at_the_top_Å": "O 1.96, O 2.01, O 2.49", "next_site_eV": 0.39, "neighbours_there_Å": "O 2.10, O 2.10, O 2.11", "guest_moves_Å": 3.7, "film's_largest_move_Å": 0.3, "lesser_sites_passed": 2}, {"top_eV": 0.8, "neighbours_at_the_top_Å": "O 1.95, O 1.98", "next_site_eV": 0.44, "neighbours_there_Å": "O 1.99, O 2.06, O 2.09", "guest_moves_Å": 2.4, "film's_largest_move_Å": 0.7, "lesser_sites_passed": 1}, {"top_eV": 0.74, "neighbours_at_the_top_Å": "O 2.03, O 2.30, O 2.33", "next_site_eV": 0.49, "neighbours_there_Å": "O 2.01, O 2.10, O 2.14", "guest_moves_Å": 1.1, "film's_largest_move_Å": 0.6}, {"top_eV": 0.85, "neighbours_at_the_top_Å": "O 1.90, O 1.92", "next_site_eV": 0.28, "neighbours_there_Å": "O 2.03, O 2.05, O 2.12, O 2.12", "guest_moves_Å": 3.2, "film's_largest_move_Å": 0.8, "lesser_sites_passed": 2}, {"top_eV": 0.52, "neighbours_at_the_top_Å": "O 2.05, O 2.08, O 2.40", "next_site_eV": 0.26, "neighbours_there_Å": "O 2.00, O 2.03, O 2.04, O 2.44", "guest_moves_Å": 1.7, "film's_largest_move_Å": 0.2}, {"top_eV": 0.97, "neighbours_at_the_top_Å": "O 1.99, O 2.06, O 2.21, O 2.34, O 2.48", "next_site_eV": 0.74, "neighbours_there_Å": "O 1.98, O 2.09, O 2.15", "guest_moves_Å": 3.3, "film's_largest_move_Å": 0.3, "lesser_sites_passed": 2}], "film's_bonds_changed_at_the_end": "none", "lasting_change_in_the_film_eV": 0.0}}}, "run_times": ["further relaxations at one charge, in r²SCAN at the searches' cutoff, in our DFT code, 2 runs (109 atoms): 126 to 156 s each on one H100.", "a stretch of the search for hops, in r²SCAN at the searches' cutoff, in our DFT code, 2 runs (109 atoms): 1,789 to 1,992 s each on one H100.", "bands that could complete a lower chain, in r²SCAN at the searches' cutoff, in our DFT code (109 atoms): 74 s on one H100.", "single points in r²SCAN, with the search for lower states, in our DFT code, 6 runs (108 to 109 atoms): 184 to 868 s each on 8 vCPUs (AMD EPYC 9755, Intel Xeon 6975P-C).", "single points in r²SCAN, then r²SCAN+rVV10, then PBEsol, with the search for lower states, in our DFT code, 6 runs (109 atoms): 171 to 340 s each on 8 vCPUs (AMD EPYC 9755).", "single points in HSE06, then DD-PBE0, with the search for lower states, in our DFT code, 6 runs (109 atoms): 29 to 46 s each on one H100.", "relaxations of the film with the guest taken out, in r²SCAN at the searches' cutoff, in our DFT code, 2 runs (108 atoms): 100 to 116 s each on 4 vCPUs (AMD EPYC 9755)."]}